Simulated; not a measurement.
{"material": "amorphous As₁₂Se₈₈", "family": "selector and phase-change alloys", "design": {"base": "Se", "second": "As", "second_percent": 12, "third": null, "third_percent": 0, "fourth": null, "fourth_percent": 0}, "nominal_atomic_percent": {"As": 12.0, "Se": 88.0}, "method": "One cell of this glass, which learned potentials quenched from the melt and DFT then relaxed. One cell's values scatter about the glass's. The melts were cooled under a load, which was chosen to bring six trial glasses near their measured densities. So fast a quench leaves more disorder than a real glass has, and the composition may really crystallise or unmix. VASP then calculated the cells in r²SCAN+rVV10 at one k-point, without spin. A learned potential proposes how the ions follow a strain or a field, and directions in which it slides are pinned. That can leave one cell's modulus a fifth too high. The moduli are Voigt's averages, an upper bound. Neighbours are counted within 0.4 Å of the sum of their covalent radii but not across four-membered rings, and their means are over the atoms. The mean bond length averages each kind of bond's median. The formation energy is from the elements' crystals and molecules, with no correction. The electrons' responses are plain r²SCAN's. The spectrum is of independent electrons on a finer mesh, with the empty bands raised by HSE06's shift. Tauc's line is fitted where α is 100,000 to 400,000 per cm. The index is at 1550 nm, from that spectrum alone. The index leaves out the defects' absorption, below the Tauc gap or under 0.25 eV in r²SCAN. A nearly gapless cell's index can be a fifth from the others'.", "check_against_measurements": {"summary": "Against measurements on chalcogenide films and glasses, this method's mean error, and its root-mean-square error in a change, were: density 3% low and 4% (32 cases, and 1 with no value); Young's modulus 14% low and 20% (32 cases); index 7% high and 11% (18 cases); dielectric constant κ 4% high and 24% (8 cases, and 2 with no value); Tauc gap 22% low and 29% (27 cases). Over amorphous materials of all sorts, they were 1% high and 2% for 50 bond lengths, and 1% high and 13% for 53 coordination numbers. Between like materials the Tauc gap did no better than predicting no change. There were too few cases to judge dielectric constant κ. No formation energy or thermal conductivity was compared.", "properties": {"density": {"bar": "met", "least_change_taken_as_resolved": "10%"}, "Young's modulus": {"bar": "missed, with an error in a change of 20%, against a bar of 13% and 44% for predicting no change", "least_change_taken_as_resolved": "22%"}, "refractive index": {"bar": "missed, with an error in a change of 11%, against a bar of 3.5% and 22% for predicting no change", "least_change_taken_as_resolved": "13%"}, "mean bond length": {"bar": "missed, with an error in a change of 2.7% among films, against a bar of 2% and 22% for predicting no change", "least_change_taken_as_resolved": "4%"}, "mean coordination number": {"bar": "missed, with an error in a change of 13% (15% among films), against a bar of 10% and 69% for predicting no change", "least_change_taken_as_resolved": "17%"}}, "failed": {"Tauc gap, between like materials": "an error in a change of 29%, against a bar of 9% and 24% for predicting no change"}}, "atoms_in_the_cell": {"As": 12, "Se": 88}, "density_g_per_cm3": 4.172, "youngs_modulus_gpa": 10.563, "mean_coordination": 2.12, "mean_bond_length_angstrom": 2.376, "formation_energy_ev_per_atom": 0.068, "bulk_modulus_gpa": 9.57, "shear_modulus_gpa": 4.013, "failures": [], "structure_from_the_learned_potential": {"cubic_cell_side_angstrom": 14.568, "positions_angstrom": {"As": [[2.532, 12.89, 1.457], [3.584, 9.977, 4.561], [11.97, 7.494, 9.912], [1.111, 2.841, 9.44], [0.641, 9.827, 6.884], [4.394, 3.176, 6.148], [6.101, 1.299, 1.95], [3.107, 7.444, 7.128], [6.499, 11.139, 10.073], [8.378, 2.129, 12.12], [9.611, 9.491, 2.004], [12.239, 12.365, 12.216]], "Se": [[12.673, 13.491, 5.473], [12.638, 3.881, 1.682], [8.62, 0.582, 5.206], [5.129, 7.232, 8.425], [12.294, 1.16, 5.09], [13.947, 11.422, 2.854], [7.552, 3.118, 2.626], [6.208, 6.267, 6.542], [8.298, 4.452, 12.942], [4.302, 2.001, 8.269], [4.54, 9.342, 12.594], [7.387, 12.221, 6.464], [4.526, 13.355, 0.133], [14.338, 9.572, 12.221], [10.499, 4.411, 1.06], [11.832, 8.524, 7.719], [8.458, 1.159, 8.719], [8.026, 8.232, 12.236], [2.371, 12.297, 12.361], [13.752, 2.109, 13.923], [7.344, 9.384, 1.234], [1.764, 12.912, 5.378], [0.984, 13.097, 14.153], [0.367, 5.042, 12.769], [3.7, 0.883, 13.933], [6.979, 12.478, 3.192], [9.038, 0.862, 1.464], [3.174, 5.714, 1.483], [13.133, 0.547, 1.013], [1.703, 11.915, 7.486], [10.147, 9.043, 13.109], [10.527, 2.209, 9.025], [5.035, 14.251, 11.232], [0.348, 0.543, 2.577], [3.954, 9.439, 2.232], [2.186, 10.521, 1.166], [0.647, 11.386, 11.062], [10.871, 10.944, 10.771], [6.171, 4.832, 3.532], [0.127, 0.663, 12.228], [10.647, 13.482, 13.631], [5.467, 6.111, 1.7], [2.162, 1.051, 8.208], [13.176, 10.431, 8.025], [7.267, 11.612, 12.312], [4.512, 5.609, 12.609], [0.424, 5.432, 6.212], [10.613, 11.92, 0.856], [9.538, 12.667, 9.936], [10.656, 1.855, 11.352], [0.556, 6.173, 10.76], [8.518, 8.052, 9.971], [10.532, 4.924, 13.261], [9.949, 6.206, 9.677], [12.731, 10.607, 13.786], [6.335, 10.183, 7.04], [4.756, 1.097, 5.02], [11.132, 6.894, 4.038], [7.313, 2.715, 10.052], [5.893, 13.311, 9.229], [13.325, 9.241, 2.4], [12.896, 8.316, 4.578], [1.204, 4.831, 4.115], [2.389, 2.802, 11.491], [10.532, 13.19, 7.859], [5.842, 9.212, 4.968], [9.641, 11.537, 6.48], [5.545, 2.295, 14.385], [3.094, 7.532, 12.673], [9.118, 14.041, 3.304], [2.292, 5.235, 7.622], [13.821, 1.51, 10.208], [13.383, 6.543, 13.908], [4.214, 10.447, 10.513], [1.676, 8.608, 8.677], [13.293, 5.529, 9.421], [6.905, 11.688, 1.048], [13.921, 5.923, 1.5], [6.604, 3.968, 6.84], [14.406, 1.956, 4.388], [9.16, 8.138, 4.009], [7.003, 13.995, 12.448], [3.939, 1.823, 2.939], [3.937, 12.363, 4.586], [11.959, 12.637, 3.186], [2.265, 6.864, 3.306], [10.306, 7.739, 0.497], [4.084, 4.36, 10.716]]}}, "structure_relaxed_by_dft": {"cubic_cell_side_angstrom": 14.618, "positions_angstrom": {"As": [[2.332, 12.765, 1.465], [3.802, 9.979, 4.59], [11.976, 7.336, 9.889], [1.221, 2.701, 9.551], [0.593, 9.93, 6.961], [4.471, 2.897, 6.209], [6.009, 1.227, 1.589], [3.045, 7.457, 7.136], [6.485, 11.067, 9.943], [8.357, 2.098, 12.538], [9.707, 9.605, 1.79], [12.057, 12.16, 12.076]], "Se": [[12.901, 13.784, 5.679], [12.833, 4.176, 1.662], [8.806, 0.727, 5.273], [5.097, 7.23, 8.413], [12.79, 1.432, 5.187], [14.095, 11.66, 2.98], [7.477, 2.986, 2.373], [6.131, 6.151, 6.558], [8.306, 4.488, 13.167], [4.355, 1.913, 8.425], [4.25, 9.513, 12.513], [7.644, 12.034, 6.357], [4.317, 13.364, 0.126], [14.453, 9.585, 12.013], [10.626, 4.52, 1.139], [11.874, 8.356, 7.681], [8.439, 1.183, 9.021], [7.927, 8.171, 12.192], [2.151, 12.418, 12.483], [13.758, 2.238, 14.033], [7.45, 9.864, 1.059], [1.987, 12.861, 5.489], [0.694, 12.952, 14.325], [0.396, 5.115, 12.769], [3.483, 0.669, 13.698], [6.74, 12.854, 3.036], [9.252, 0.711, 1.491], [3.386, 6.168, 1.455], [13.13, 0.816, 1.164], [1.376, 12.133, 7.632], [9.998, 9.084, 13.029], [10.525, 2.158, 9.452], [4.809, 14.107, 11.015], [0.48, 0.619, 2.457], [4.385, 9.963, 2.241], [2.344, 10.382, 1.191], [0.548, 11.568, 10.997], [10.619, 10.787, 10.672], [6.21, 4.663, 3.502], [0.006, 0.636, 12.396], [10.582, 13.258, 13.655], [5.659, 6.366, 1.992], [2.3, 0.768, 8.584], [13.065, 10.354, 8.011], [7.024, 11.596, 12.26], [4.506, 5.773, 12.61], [0.417, 5.516, 6.056], [10.963, 11.825, 0.863], [9.47, 12.734, 10.021], [10.58, 1.627, 11.754], [0.525, 6.097, 10.671], [8.406, 7.816, 9.93], [10.54, 4.993, 13.357], [9.93, 6.041, 9.751], [12.816, 10.454, 13.623], [6.657, 9.973, 7.006], [5.178, 0.84, 5.154], [11.241, 7.117, 3.92], [7.27, 2.639, 10.426], [5.83, 13.22, 9.065], [13.245, 9.597, 2.345], [13.088, 8.431, 4.451], [1.183, 5.078, 3.907], [2.419, 2.895, 11.651], [10.588, 13.3, 8.036], [6.016, 9.024, 4.943], [9.95, 11.585, 6.565], [4.818, 2.508, 14.523], [2.959, 7.603, 12.531], [9.1, 14.105, 3.439], [2.255, 5.208, 7.495], [13.859, 1.588, 10.392], [13.433, 6.685, 13.757], [4.199, 10.335, 10.288], [1.548, 8.557, 8.68], [13.26, 5.345, 9.454], [7.434, 12.203, 0.948], [13.955, 6.288, 1.364], [6.537, 3.879, 7.053], [0.3, 2.018, 4.363], [9.401, 8.534, 4.011], [6.768, 13.946, 12.278], [4.113, 1.348, 3.142], [4.242, 12.254, 5.28], [12.138, 12.87, 3.614], [2.251, 7.144, 3.25], [10.297, 7.751, 0.372], [4.108, 4.388, 10.795]]}}, "run_times": ["melt and quench on a learned NEP in LAMMPS, and an anneal on PET-MAD-S 1.6, 6 runs (100 atoms): 654 to 970 s each on 4 vCPUs (AMD EPYC, Intel Xeon).", "r²SCAN+rVV10 relaxation in VASP, 6 runs (100 atoms): 592 to 973 s each on 16 vCPUs (Intel Xeon).", "r²SCAN response to a field in VASP, with no result, 2 runs: 60 to 95 s each on 16 vCPUs (AMD EPYC).", "r²SCAN+rVV10 elastic constants in VASP, 6 runs (100 atoms): 674 to 1,179 s each on 16 vCPUs (AMD EPYC, Intel Xeon).", "HSE06 levels in VASP, 4 runs (100 atoms): 171 to 1,158 s each on 16 vCPUs (AMD EPYC, Intel Xeon).", "r²SCAN optical spectrum in VASP, 4 runs (100 atoms): 440 to 683 s each on 16 vCPUs (Intel Xeon).", "r²SCAN response to a field in VASP, 2 runs (100 atoms): 1,107 to 1,236 s each on 16 vCPUs (Intel Xeon).", "r²SCAN+rVV10 force constants in VASP, 2 runs (100 atoms): 375 to 419 s each on 16 vCPUs (Intel Xeon)."]}